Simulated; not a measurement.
{"formula": "NaYb2F7", "space_group": "Cmm2", "property": "band gap", "method": {"name": "HSE06, without phonons or spin–orbit coupling", "program": "dft", "known_error": "In our tests HSE06 gave no result for about one crystal in 500."}, "notes": ["The remaining notes are on the crystal's structure and ground state.", "r²SCAN binds trivalent Yb too weakly, by about 0.6 eV for each Yb atom beyond its usual error, and divalent YbCl₂ by 0.4, in our tests against measurement. It also puts Yb's filled 4f levels too high, which narrows the gap of a compound of divalent Yb or closes it.", "Beside the open 4f shell of trivalent Ce, Eu or Yb, the gap in r²SCAN usually opens at the 4f levels, and was 4 to 8 times too narrow in our tests on five oxides.", "With spin–orbit coupling a gap in r²SCAN is usually too narrow, so it needn't be nearer the real one than the gap without.", "r²SCAN can choose the wrong magnetic order, or give one to a crystal that really has none."], "caution": "The crystal's structure or ground state is in some doubt; see the notes after the results.", "values": {"band_gap_eV": null}, "structure": {"cell": {"a": 6.909, "b": 11.42, "c": 4.286}, "sites": [["Na", "2a", 0, 0, 0], ["Yb", "4e", 0, 0.3099, 0.1109], ["F", "2b", 0, 0.5, 0.1041], ["F", "4e", 0, 0.3031, 0.6103], ["F", "8f", 0.1879, 0.1487, 0.1054]], "relaxed_in": "r²SCAN", "starting_structure": "a guess, made by putting other elements into another crystal's structure, and relaxing or resizing it with learned potentials"}, "ground_state": {"method": "r²SCAN", "program": "dft", "energy_above_hull_meV_per_atom": 57, "band_gap_eV": 1.02, "band_gap_with_spin_orbit_eV": 0.84, "magnetic_order": "antiferromagnetic", "kind_of_order_is_decided_in_this_method": false}, "notes_on_the_results": {"notes": ["HSE06 gave no result. The electrons did not reach self-consistency.", "The remaining notes are on the crystal's structure and ground state.", "The magnetic order is undecided, since the states that were compared may fill their orbitals differently."]}, "run_times": {"this_property": ["HSE06 single point with band energies, with its SCF unconverged, 2 runs (20 atoms, 30 k-points, bands at 8 k-points, spin-polarised): 2.0 to 3.4 min each on 16 vCPUs (AMD EPYC)."]}}